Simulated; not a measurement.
{"material": "rutile TiO₂ with 2 Er for Ti and 1 O vacancy in 8 formula units, in the lowest arrangement found, stress-free", "wanted": "its energy against competing phases", "series": ["rutile TiO₂ with 2 M for Ti and 1 O vacancy in 8 formula units, in the lowest arrangement found, stress-free: M changes", "rutile TiO₂ with n times 2 Er for Ti and 1 O vacancy, in the lowest arrangement found, stress-free: the share changes"], "method": "Plane-wave PAW DFT in VASP 6.6.1 (a patched build, r10), at 0 K and without spin, in a neutral periodic cell, Ti₆Er₂O₁₅. It has a cutoff of 600 eV, mostly the GW potentials, a correction for Pulay stress, and 16 k-points, moved a quarter of a step off Γ. The 4f shell of Er is held in the core. The learned potential PET-MAD relaxed all 16 distinct arrangements of the added and missing atoms. It then searched for distortions from 190 shaken starts, and PBEsol relaxed its lowest minimum. The arrangements had two searches, of which the second and longer favoured symmetric ones, and replaced the first only if PBEsol put it 3 meV per formula unit lower. As the cell repeats, its added Er atoms form endless sheets of sites under 4.7 Å apart. Each functional relaxed the atoms and the lattice itself, and went on downhill wherever a vibration at Γ was unstable, alone or with a strain, whose stiffness was taken from the learned potential. So only distortions with this cell's period were tried. Each other phase has its own search and relaxations, in a cell and on a k-mesh of its own. The α-PbO₂-type and brookite cells had no test of their vibrations in DFT. HSE06's energies are for the r²SCAN+rVV10 structures, as PBEsol's on a fine k-mesh plus the hybrid's change from it on a coarse one.", "definitions": "A formula unit is that of the undoped host, TiO₂, with its share of any added or missing atoms. Energies have no zero-point or thermal part, and no surfaces. A cell's framework is the bonds of the cations on Ti's sites, up to 1.3 times each one's mean length. The cell counts as its phase while it keeps most of the ideal framework's bonds, gains few others, and keeps roughly its shape, so it may be tilted, distorted, or rebuilt around a dopant. Coordinations are Hoppe's effective ones.", "known_errors": ["Against measurements, where the first method is judged by marks that were set beforehand.", "The enthalpy from undoped rutile to anatase, brookite and α-PbO₂-type TiO₂, in r²SCAN+rVV10, PBEsol, the LDA and HSE06: 3 changes are off by 169%, 287%, 240% and 305% of their mean size (mark 50%); the sign is right in 0, 0, 0 and 0 of 3 (mark 100%). That misses.", "Every method here puts undoped anatase, brookite and α-PbO₂-type TiO₂ below rutile, though all three are measured to lie above it.", "In four cases, finer k-meshes moved these energies by up to 1.5 meV per formula unit (6% of that difference), and HSE06's by up to 4 meV (1% of that one).", "A doped cell is one arrangement, and not an average over them. So the arrangement, and the cell's shape, can decide the sign of a change, and of a trend with the share.", "The learned potential slightly favours polar forms. Of the first 135 cells that were searched again from another seed, two ended lower, by 1 and 4 meV per formula unit. "], "doubts": ["Some of these results are doubtful; see the notes after them."], "each_phase_in_r²SCAN+rVV10": {"rutile": {"space_group": "Imm2", "a_b_c_A": [4.723, 4.723, 3.127], "volume_per_formula_unit_A3": 34.72, "mean_bond_A_and_coordination": {"Ti": [1.906, 4.9], "Er": [2.212, 5.9]}, "framework's_bonds": {"ideal": 45, "lost": 1, "new": 0}, "largest_shift_from_an_ideal_site_A": 0.44, "HSE06_gap_eV": 4.15}, "anatase": {"no_value": {"r²SCAN+rVV10": "In r²SCAN+rVV10 it relaxed into another structure. Its framework lost 4 of its 45 bonds and gained 4, and its cell stretched 48% more one way than another.", "HSE06": "In r²SCAN+rVV10 it relaxed into another structure. Its framework lost 4 of its 45 bonds and gained 4, and its cell stretched 48% more one way than another."}}, "α-PbO₂-type": {"space_group": "P1", "a_b_c_A": [4.692, 5.366, 5.073], "volume_per_formula_unit_A3": 31.84, "mean_bond_A_and_coordination": {"Ti": [1.927, 5.2], "Er": [2.272, 6.8]}, "framework's_bonds": {"ideal": 45, "lost": 0, "new": 4}, "largest_shift_from_an_ideal_site_A": 0.92, "HSE06_gap_eV": 4.47}, "brookite": {"space_group": "P-1", "a_b_c_A": [10.171, 5.222, 5.051], "volume_per_formula_unit_A3": 33.18, "mean_bond_A_and_coordination": {"Ti": [1.915, 5.1], "Er": [2.262, 6.8]}, "framework's_bonds": {"ideal": 45, "lost": 1, "new": 4}, "largest_shift_from_an_ideal_site_A": 1.12, "HSE06_gap_eV": 4.27}}, "notes_on_the_results": {"doubts": ["From some starts the learned potential relaxed the anatase cell into another structure, which it put about 179 meV per formula unit lower, so that cell is probably only metastable.", "From some starts the learned potential relaxed the α-PbO₂-type cell into another structure, which it put about 96 meV per formula unit lower, so that cell is probably only metastable.", "The α-PbO₂-type cell is partly rebuilt, since its framework has 4 bonds that the ideal phase lacks.", "The brookite cell is partly rebuilt, since its framework has 4 bonds that the ideal phase lacks."]}, "run_times": ["a search with the learned potential PET-MAD, 4 runs (23 atoms): 150 to 176 s each on 16 vCPUs (AMD EPYC, Intel Xeon).", "a search with the learned potential PET-MAD, 4 runs (23 atoms): 177 to 306 s each on 32 vCPUs (AMD EPYC).", "PBEsol relaxation in VASP, 13 runs (23 atoms): 73 to 1,009 s each on 16 vCPUs (AMD EPYC, Intel Xeon).", "PBEsol forces on displaced atoms in VASP, 14 runs (23 atoms): 564 to 1,859 s each on 16 vCPUs (AMD EPYC, Intel Xeon).", "r²SCAN+rVV10 relaxation in VASP, 7 runs (23 atoms): 374 to 1,296 s each on 16 vCPUs (AMD EPYC, Intel Xeon).", "PBEsol permittivity and Born charges by perturbation theory in VASP, 5 runs (23 atoms): 568 to 1,357 s each on 16 vCPUs (AMD EPYC, Intel Xeon).", "r²SCAN+rVV10 forces on displaced atoms in VASP, 11 runs (23 atoms): 576 to 1,361 s each on 16 vCPUs (AMD EPYC, Intel Xeon).", "r²SCAN+rVV10 relaxation under constant forces in VASP, 3 runs (23 atoms): 774 to 1,247 s each on 16 vCPUs (AMD EPYC, Intel Xeon).", "r²SCAN+rVV10 levels on a fine mesh in VASP (23 atoms): 539 s on 16 vCPUs (AMD EPYC).", "PBEsol relaxation under constant forces in VASP, 3 runs (23 atoms): 172 to 253 s each on 16 vCPUs (AMD EPYC, Intel Xeon).", "PBEsol levels on a fine mesh in VASP, 4 runs (23 atoms): 204 to 428 s each on 16 vCPUs (AMD EPYC, Intel Xeon).", "LDA relaxation in VASP, 5 runs (23 atoms): 98 to 359 s each on 16 vCPUs (AMD EPYC).", "LDA forces on displaced atoms in VASP, 12 runs (23 atoms): 113 to 1,140 s each on 16 vCPUs (AMD EPYC, Intel Xeon).", "LDA permittivity and Born charges by perturbation theory in VASP, 2 runs (23 atoms): 597 to 1,063 s each on 16 vCPUs (AMD EPYC, Intel Xeon).", "LDA relaxation under constant forces in VASP, 3 runs (23 atoms): 163 to 203 s each on 16 vCPUs (AMD EPYC, Intel Xeon).", "LDA levels on a fine mesh in VASP (23 atoms): 320 s on 16 vCPUs (AMD EPYC).", "HSE06 single point in VASP, 3 runs (23 atoms): 588 to 780 s each on 32 vCPUs (AMD EPYC).", "dielectric-dependent hybrid single point in VASP (23 atoms): 516 s on 32 vCPUs (Intel Xeon).", "a relaxation with the learned potential PET-MAD, 2 runs (23 atoms): 72 s each on 8 vCPUs (AMD EPYC)."]}